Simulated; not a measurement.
{"formula": "Ca3ReO6", "space_group": "P2_1/c", "property": "electric field gradients and quadrupole couplings", "method": {"name": "r²SCAN", "program": "dft", "known_error": "In our tests on 74 crystals, none a known magnet or with a U, 83 quadrupole couplings lay typically 10% from the measured ones, but small ones can be far off, and in four salts with nearly degenerate d orbitals Fe's Mössbauer splittings were mostly 1.6 to 3 times too large."}, "notes": ["The gradients are for atoms at rest. Vzz is the tensor's principal value of largest size. A coupling is the size of eQVzz/h, for the isotope's tabulated quadrupole moment Q (Stone, IAEA, INDC(NDS)-0833, 2021). A site's number counts its element's sites in the structure's order. The gradients are calculated with harder PAW data than usual, which can change the gradients at elements other than Re by about a tenth.", "Spin–orbit coupling is left out, which can move the gradients at and beside Re. In our tests it moved some heavy elements' by next to nothing, and Bi's in Bi₂Se₃ by over half.", "The gradients are those of the magnetic state, whose order, uneven filling of the orbitals or slight distortion can give a site a gradient or an asymmetry that the structure's symmetry forbids. Where it makes a site's atoms differ, the largest is given. An NQR line leaves out the hyperfine field of that order, which would split it.", "The remaining notes are on the crystal's structure and ground state.", "A real form can lie above another if it is made at high pressure or temperature. DFT can also misrank two forms, as r²SCAN puts rutile above anatase, and hcp Co above bcc.", "The magnetic orders were compared without spin–orbit coupling, which is strong on Re, and can change which is lowest.", "r²SCAN can choose the wrong magnetic order, or give one to a crystal that really has none."], "caution": "Some of these results are doubtful; see the notes after them.", "values": {"sites": {"Ca1": {"Vzz_1e21_V_per_m2": -1.31, "asymmetry": 0.49, "isotope": "43Ca", "quadrupole_coupling_size_MHz": 1.3, "highest_NQR_line_MHz": 0.271}, "Ca2": {"Vzz_1e21_V_per_m2": -3.08, "asymmetry": 0.79, "isotope": "43Ca", "quadrupole_coupling_size_MHz": 3.04, "highest_NQR_line_MHz": 0.608}, "Re": {"Vzz_1e21_V_per_m2": 15.9, "asymmetry": 0.59, "Vzz_axis": "at 27° to its shortest bond (to O)", "isotope": "187Re", "quadrupole_coupling_size_MHz": 746, "highest_NQR_line_MHz": 211}, "O1": {"Vzz_1e21_V_per_m2": -3.59, "asymmetry": 0.98, "isotope": "17O", "quadrupole_coupling_size_MHz": 2.22, "highest_NQR_line_MHz": 0.589}, "O2": {"Vzz_1e21_V_per_m2": -1.06, "asymmetry": 0.65, "isotope": "17O", "quadrupole_coupling_size_MHz": 0.657, "highest_NQR_line_MHz": 0.184}, "O3": {"Vzz_1e21_V_per_m2": -3.87, "asymmetry": 0.69, "isotope": "17O", "quadrupole_coupling_size_MHz": 2.4, "highest_NQR_line_MHz": 0.667}}}, "structure": {"cell": {"a": 5.496, "b": 5.809, "c": 9.677, "beta": 124.21}, "sites": [["Ca", "2a", 0, 0, 0], ["Ca", "4e", 0.2597, 0.0598, 0.7464], ["Re", "2d", 0.5, 0, 0.5], ["O", "4e", 0.1606, 0.0543, 0.2737], ["O", "4e", 0.2641, 0.6701, 0.0464], ["O", "4e", 0.4028, 0.2208, 0.071]], "relaxed_in": "r²SCAN", "starting_structure": "a calculated one from the Materials Project"}, "ground_state": {"method": "r²SCAN", "program": "dft", "energy_above_hull_meV_per_atom": 6, "magnetic_order": "antiferromagnetic", "kind_of_order_is_decided_in_this_method": false}, "notes_on_the_results": {"notes": ["By Löwdin's projections, Re's d orbitals hold 4.61 electrons, and dxy + dx²−y² − (dxz + dyz)/2 − dz² is +0.42, with z along the axis of Vzz. These counts move charge from anions to cations, so they compare only between sites with like neighbours, and to about 0.03 electron. A positive imbalance makes Vzz more positive, but uneven p orbitals, which aren't counted, often outweigh it.", "Where the asymmetry is near 1, Vzz's sign and axis say little.", "The remaining notes are on the crystal's structure and ground state.", "The crystal lies 6 meV per atom above another structure of this formula, one from OQMD in space group R-3.", "The magnetic order is undecided, since the lowest states are too close to rank with confidence.", "The gap depends on the order: in r²SCAN and on the same k-points, another state, with a net moment of 1.0 μB per formula unit, has no gap.", "The ground state's band edges weren't searched for again with spin–orbit coupling, so its gap with that may be too wide.", "Without a U, the gap in r²SCAN of a compound with moments on an open d shell can be several times too narrow."]}, "run_times": {"this_property": ["r²SCAN single point with electric field gradients (40 atoms, 180 k-points, spin-polarised, 800 eV cutoff): 3.9 min on 16 vCPUs (AMD EPYC).", "r²SCAN single point (40 atoms, 180 k-points, spin-polarised): 1.8 min on 16 vCPUs (AMD EPYC).", "Together these used 91 vCPU-minutes."]}}